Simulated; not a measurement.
{"series": "Metals through monolayer 1H-MoS₂ with three empty S columns about one ring", "what_changes": "the metal", "about": "These values are gathered from the members' own records, and the series may have further members that aren't given here. A pair of members is compared in the methods that have both. The methods disagree on it if two put it in opposite orders, each by more than any stated margin, and it's otherwise too close to tell if one is within that margin. Signs are counted likewise. A percentage is null where the mean size is within the margin. Agreement between methods doesn't show that they're right.", "quantities": [{"quantity": "the barrier for one neutral atom to pass through, from where it lands on the upper face (0 where it falls into the opening; a low one can hide a deep trap, as it leaves out the energy to get away), in eV", "methods_and_checks": ["Plane-wave PAW DFT in our DFT code, on a neutral, free-standing sheet. r²SCAN+rVV10 (in TaS₂ and NbS₂, rev-vdW-DF2) relaxed the minima and paths, which the learned potential PET-MAD-S 1.6 proposed, and the other functionals are single points at its structures. The barriers are unchecked, as we found no measured one for a metal's passage through a known opening. Against related measurements, mostly on supported sheets or bulk crystals, r²SCAN+rVV10 missed two of our marks. Taking a top under the free atom's energy plus 0.3 eV as passable, it gave 4 of 5 reported outcomes (3 of them inferred with DFT's help), but not the only one that was blocked, Au at bilayer silica. For K on graphene it gave a binding 46% (0.46 eV) stronger, and a height just over 7% lower, than those on graphite, against marks of 25% and 7%. It met our marks on 6 bond lengths in graphene's holes (1.2% off on average; 4 are EXAFS fits of N-doped carbon powders) and on adatoms' sites and magnetism (5 of 6 right, but not Co's site). The search can miss a lower path or minimum. A second one, with other random starts and twice the effort, moved 5 of 58 random cases' barriers by over 0.1 eV: one down by 0.4 eV (53%), and four up by 8 to 14%. Another learned potential led DFT to a barrier over 0.1 eV lower in 2 of 27 (by 4 to 5%), and to such a deeper minimum in 1 of 28 (by 7% of its binding). Cells about twice as large moved 10 barriers by 0.05 eV on average (1.5% of their mean, but 45% of the smallest), and their binding energies by up to 7%, though the cases that depend most on the k-mesh weren't among them. In 4 cases VASP, on the same structures, differed by up to 0.02 eV in the barrier (at most 8%) and up to 0.13 eV in the binding energy (29% of that one)."], "members": [{"member": "Li", "r²SCAN+rVV10": 2.71, "HSE06+rVV10": 2.49, "rev-vdW-DF2": 2.61, "RPBE": 2.73}, {"member": "Na", "r²SCAN+rVV10": 4.18, "HSE06+rVV10": 3.73, "rev-vdW-DF2": 4.36, "RPBE": 4.66}, {"member": "Al", "note": "In r²SCAN+rVV10 the opening holds the atom 2.6 eV more tightly than the perfect sheet does, so getting away costs more than passing.", "r²SCAN+rVV10": 1.13, "HSE06+rVV10": 1.01, "rev-vdW-DF2": 1.2, "RPBE": 1.27}, {"member": "K", "r²SCAN+rVV10": 5.18, "HSE06+rVV10": 4.66, "rev-vdW-DF2": 5.35, "RPBE": 5.9}, {"member": "Ca", "r²SCAN+rVV10": 2.96, "HSE06+rVV10": 2.95, "rev-vdW-DF2": 3.09, "RPBE": 3.05}, {"member": "Ti", "note": "In r²SCAN+rVV10 the cell's moment is 0 μB at the upper landing and 2 at the top, so the barrier assumes that the spin changes freely on the way. In r²SCAN+rVV10 the opening holds the atom 3.5 eV more tightly than the perfect sheet does, so getting away costs more than passing.", "r²SCAN+rVV10": 1.83, "HSE06+rVV10": 1.74, "rev-vdW-DF2": 1.76, "RPBE": 2.03}, {"member": "V", "note": "In r²SCAN+rVV10 the opening holds the atom 2.6 eV more tightly than the perfect sheet does, so getting away costs more than passing.", "r²SCAN+rVV10": 1.57, "HSE06+rVV10": 1.45, "rev-vdW-DF2": 1.56, "RPBE": 1.77}, {"member": "Cr", "note": "In r²SCAN+rVV10 the cell's moment is 2 μB at the upper landing and 4 at the top, so the barrier assumes that the spin changes freely on the way. In r²SCAN+rVV10 the opening holds the atom 2.0 eV more tightly than the perfect sheet does, so getting away costs more than passing.", "r²SCAN+rVV10": 1.4, "HSE06+rVV10": 1.84, "rev-vdW-DF2": 0.87, "RPBE": 1.29}, {"member": "Fe", "note": "In r²SCAN+rVV10 the cell's moment is 4 μB at the upper landing and 2 at the top, so the barrier assumes that the spin changes freely on the way. In r²SCAN+rVV10 the opening holds the atom 2.6 eV more tightly than the perfect sheet does, so getting away costs more than passing.", "r²SCAN+rVV10": 1.48, "HSE06+rVV10": 1.9, "rev-vdW-DF2": 0.9, "RPBE": 1.36}, {"member": "Ni", "note": "In r²SCAN+rVV10 the cell's moment is 2 μB at the upper landing and 0 at the top, so the barrier assumes that the spin changes freely on the way. In r²SCAN+rVV10 the opening holds the atom 1.3 eV more tightly than the perfect sheet does, so getting away costs more than passing.", "r²SCAN+rVV10": 0.7, "HSE06+rVV10": 1.04, "rev-vdW-DF2": 0.59, "RPBE": 0.96}, {"member": "Cu", "note": "In r²SCAN+rVV10 the opening holds the atom 2.2 eV more tightly than the perfect sheet does, so getting away costs more than passing.", "r²SCAN+rVV10": 1.27, "HSE06+rVV10": 1.51, "rev-vdW-DF2": 1.31, "RPBE": 1.71}, {"member": "Zn", "note": "In r²SCAN+rVV10 the opening holds the atom 2.0 eV more tightly than the perfect sheet does, so getting away costs more than passing.", "r²SCAN+rVV10": 1.67, "HSE06+rVV10": 1.67, "rev-vdW-DF2": 1.8, "RPBE": 2.21}, {"member": "Ga", "note": "In r²SCAN+rVV10 the opening holds the atom 2.2 eV more tightly than the perfect sheet does, so getting away costs more than passing.", "r²SCAN+rVV10": 0.91, "HSE06+rVV10": 0.71, "rev-vdW-DF2": 1.11, "RPBE": 1.51}, {"member": "Sr", "r²SCAN+rVV10": 4.69, "HSE06+rVV10": 4.17, "rev-vdW-DF2": 4.7, "RPBE": 5.12}, {"member": "Y", "note": "In r²SCAN+rVV10 the opening holds the atom 4.0 eV more tightly than the perfect sheet does, so getting away costs more than passing.", "r²SCAN+rVV10": 3.23, "HSE06+rVV10": 2.92, "rev-vdW-DF2": 3.11, "RPBE": 3.44}, {"member": "Zr", "note": "In r²SCAN+rVV10 the cell's moment is 0 μB at the upper landing and 2 at the top, so the barrier assumes that the spin changes freely on the way. In r²SCAN+rVV10 the opening holds the atom 4.4 eV more tightly than the perfect sheet does, so getting away costs more than passing.", "r²SCAN+rVV10": 2.51, "HSE06+rVV10": 2.27, "rev-vdW-DF2": 2.48, "RPBE": 2.78}, {"member": "Nb", "note": "In r²SCAN+rVV10 the opening holds the atom 4.4 eV more tightly than the perfect sheet does, so getting away costs more than passing.", "r²SCAN+rVV10": 2.39, "HSE06+rVV10": 2.33, "rev-vdW-DF2": 2.18, "RPBE": 2.53}, {"member": "Mo", "note": "In r²SCAN+rVV10 the opening holds the atom 4.2 eV more tightly than the perfect sheet does, so getting away costs more than passing.", "r²SCAN+rVV10": 1.91, "HSE06+rVV10": 1.89, "rev-vdW-DF2": 1.78, "RPBE": 2.07}, {"member": "Ru", "note": "In r²SCAN+rVV10 the cell's moment is 2 μB at the upper landing and 0 at the top, so the barrier assumes that the spin changes freely on the way. In r²SCAN+rVV10 the opening holds the atom 3.2 eV more tightly than the perfect sheet does, so getting away costs more than passing.", "r²SCAN+rVV10": 1.14, "HSE06+rVV10": 1.15, "rev-vdW-DF2": 0.93, "RPBE": 1.27}, {"member": "Rh", "note": "In r²SCAN+rVV10 the cell's moment is 1 μB at the upper landing and 3 at the top, so the barrier assumes that the spin changes freely on the way. In r²SCAN+rVV10 the opening holds the atom 2.6 eV more tightly than the perfect sheet does, so getting away costs more than passing.", "r²SCAN+rVV10": 0.96, "HSE06+rVV10": 0.82, "rev-vdW-DF2": 0.91, "RPBE": 1.29}, {"member": "Pd", "note": "In r²SCAN+rVV10 the cell's moment is 0 μB at the upper landing and 2 at the top, so the barrier assumes that the spin changes freely on the way. In r²SCAN+rVV10 the opening holds the atom 2.1 eV more tightly than the perfect sheet does, so getting away costs more than passing.", "r²SCAN+rVV10": 1.47, "HSE06+rVV10": 0.98, "rev-vdW-DF2": 1.65, "RPBE": 2.01}, {"member": "Ag", "note": "In r²SCAN+rVV10 the cell's moment is 1 μB at the upper landing and 3 at the top, so the barrier assumes that the spin changes freely on the way.", "r²SCAN+rVV10": 2.42, "HSE06+rVV10": 1.96, "rev-vdW-DF2": 2.45, "RPBE": 2.99}, {"member": "In", "r²SCAN+rVV10": 2.27, "HSE06+rVV10": 1.84, "rev-vdW-DF2": 2.42, "RPBE": 2.96}, {"member": "Sn", "note": "In r²SCAN+rVV10 the opening holds the atom 3.4 eV more tightly than the perfect sheet does, so getting away costs more than passing.", "r²SCAN+rVV10": 2.0, "HSE06+rVV10": 1.2, "rev-vdW-DF2": 2.21, "RPBE": 2.78}, {"member": "Sb", "note": "In r²SCAN+rVV10 the opening holds the atom 4.1 eV more tightly than the perfect sheet does, so getting away costs more than passing.", "r²SCAN+rVV10": 1.52, "HSE06+rVV10": 0.73, "rev-vdW-DF2": 1.77, "RPBE": 2.23}, {"member": "Cs", "r²SCAN+rVV10": 6.09, "HSE06+rVV10": 5.2, "rev-vdW-DF2": 6.13, "RPBE": 6.92}, {"member": "Hf", "note": "In r²SCAN+rVV10 the cell's moment is 0 μB at the upper landing and 2 at the top, so the barrier assumes that the spin changes freely on the way. In r²SCAN+rVV10 the opening holds the atom 4.9 eV more tightly than the perfect sheet does, so getting away costs more than passing.", "r²SCAN+rVV10": 2.62, "HSE06+rVV10": 2.43, "rev-vdW-DF2": 2.62, "RPBE": 2.95}, {"member": "Ta", "note": "In r²SCAN+rVV10 the opening holds the atom 5.1 eV more tightly than the perfect sheet does, so getting away costs more than passing.", "r²SCAN+rVV10": 2.25, "HSE06+rVV10": 2.32, "rev-vdW-DF2": 2.16, "RPBE": 2.27}, {"member": "W", "note": "In r²SCAN+rVV10 the opening holds the atom 5.2 eV more tightly than the perfect sheet does, so getting away costs more than passing. The finer k-mesh moved r²SCAN+rVV10's barrier from 2.06 to 2.32 eV, so it probably depends on the cell's size too.", "r²SCAN+rVV10": 2.32, "HSE06+rVV10": 2.34, "rev-vdW-DF2": 2.1, "RPBE": 2.46}, {"member": "Re", "note": "A trap lies on the path, out of which the atom has to climb about 1.2 eV in r²SCAN+rVV10, more than the barrier from above. In r²SCAN+rVV10 the opening holds the atom 4.9 eV more tightly than the perfect sheet does, so getting away costs more than passing.", "r²SCAN+rVV10": 0.92, "HSE06+rVV10": 0.89, "rev-vdW-DF2": 0.92, "RPBE": 1.11}, {"member": "Ir", "note": "From above the atom can stop at a height of 1.4 Å, but a way that never rises more than 0.1 eV above that leads on to a minimum that is 0.11 eV lower, in r²SCAN+rVV10 on the coarser k-mesh. So that minimum is taken as the landing. In r²SCAN+rVV10 the opening holds the atom 3.8 eV more tightly than the perfect sheet does, so getting away costs more than passing.", "r²SCAN+rVV10": 0.58, "HSE06+rVV10": 0.62, "rev-vdW-DF2": 0.46, "RPBE": 0.62}, {"member": "Pt", "note": "In r²SCAN+rVV10 the cell's moment is 2 μB at the upper landing and 0 at the top, so the barrier assumes that the spin changes freely on the way. In r²SCAN+rVV10 the opening holds the atom 3.3 eV more tightly than the perfect sheet does, so getting away costs more than passing.", "r²SCAN+rVV10": 0.79, "HSE06+rVV10": 0.82, "rev-vdW-DF2": 0.7, "RPBE": 1.1}, {"member": "Au", "note": "In r²SCAN+rVV10 the opening holds the atom 3.2 eV more tightly than the perfect sheet does, so getting away costs more than passing.", "r²SCAN+rVV10": 1.5, "HSE06+rVV10": 1.15, "rev-vdW-DF2": 1.63, "RPBE": 1.94}, {"member": "Pb", "note": "In r²SCAN+rVV10 the opening holds the atom 3.4 eV more tightly than the perfect sheet does, so getting away costs more than passing.", "r²SCAN+rVV10": 2.74, "HSE06+rVV10": 1.87, "rev-vdW-DF2": 2.91, "RPBE": 3.58}, {"member": "Bi", "note": "In r²SCAN+rVV10 the opening holds the atom 3.7 eV more tightly than the perfect sheet does, so getting away costs more than passing.", "r²SCAN+rVV10": 2.22, "HSE06+rVV10": 1.35, "rev-vdW-DF2": 2.45, "RPBE": 3.01}], "agreement": {"margin": 0.1, "all methods": {"on_each_member's_sign": {"agree": 35, "disagree": 0}, "on_each_pair's_order": {"agree": 440, "disagree": 83, "too_close_to_tell": 72}}, "HSE06+rVV10 against r²SCAN+rVV10": {"on_each_member's_sign": {"agree": 35, "disagree": 0}, "on_each_pair's_order": {"agree": 490, "disagree": 35, "too_close_to_tell": 70}, "mean_difference": -0.217, "mean_absolute_difference_as_percent_of_the_mean_size": 14.3, "mean_absolute_difference_in_changes_between_members_as_percent_of_their_mean_size": 30.1}, "rev-vdW-DF2 against r²SCAN+rVV10": {"on_each_member's_sign": {"agree": 35, "disagree": 0}, "on_each_pair's_order": {"agree": 530, "disagree": 10, "too_close_to_tell": 55}, "mean_difference": -0.01, "mean_absolute_difference_as_percent_of_the_mean_size": 6.6, "mean_absolute_difference_in_changes_between_members_as_percent_of_their_mean_size": 15.4}, "RPBE against r²SCAN+rVV10": {"on_each_member's_sign": {"agree": 35, "disagree": 0}, "on_each_pair's_order": {"agree": 512, "disagree": 22, "too_close_to_tell": 61}, "mean_difference": 0.353, "mean_absolute_difference_as_percent_of_the_mean_size": 17.0, "mean_absolute_difference_in_changes_between_members_as_percent_of_their_mean_size": 23.7}}}, {"quantity": "the atom's binding energy in the deepest minimum that was found at the opening with the sheet's atoms in their places, from the free atom (positive where it binds), in eV", "methods_and_checks": ["Plane-wave PAW DFT in our DFT code, on a neutral, free-standing sheet. r²SCAN+rVV10 (in TaS₂ and NbS₂, rev-vdW-DF2) relaxed the minima and paths, which the learned potential PET-MAD-S 1.6 proposed, and the other functionals are single points at its structures. The barriers are unchecked, as we found no measured one for a metal's passage through a known opening. Against related measurements, mostly on supported sheets or bulk crystals, r²SCAN+rVV10 missed two of our marks. Taking a top under the free atom's energy plus 0.3 eV as passable, it gave 4 of 5 reported outcomes (3 of them inferred with DFT's help), but not the only one that was blocked, Au at bilayer silica. For K on graphene it gave a binding 46% (0.46 eV) stronger, and a height just over 7% lower, than those on graphite, against marks of 25% and 7%. It met our marks on 6 bond lengths in graphene's holes (1.2% off on average; 4 are EXAFS fits of N-doped carbon powders) and on adatoms' sites and magnetism (5 of 6 right, but not Co's site). The search can miss a lower path or minimum. A second one, with other random starts and twice the effort, moved 5 of 58 random cases' barriers by over 0.1 eV: one down by 0.4 eV (53%), and four up by 8 to 14%. Another learned potential led DFT to a barrier over 0.1 eV lower in 2 of 27 (by 4 to 5%), and to such a deeper minimum in 1 of 28 (by 7% of its binding). Cells about twice as large moved 10 barriers by 0.05 eV on average (1.5% of their mean, but 45% of the smallest), and their binding energies by up to 7%, though the cases that depend most on the k-mesh weren't among them. In 4 cases VASP, on the same structures, differed by up to 0.02 eV in the barrier (at most 8%) and up to 0.13 eV in the binding energy (29% of that one)."], "members": [{"member": "Li", "r²SCAN+rVV10": 3.21, "HSE06+rVV10": 3.14, "rev-vdW-DF2": 3.2, "RPBE": 2.92}, {"member": "Na", "r²SCAN+rVV10": 2.97, "HSE06+rVV10": 2.85, "rev-vdW-DF2": 2.85, "RPBE": 2.59}, {"member": "Al", "r²SCAN+rVV10": 4.14, "HSE06+rVV10": 4.31, "rev-vdW-DF2": 3.99, "RPBE": 3.39}, {"member": "K", "r²SCAN+rVV10": 3.42, "HSE06+rVV10": 3.27, "rev-vdW-DF2": 3.27, "RPBE": 2.89}, {"member": "Ca", "note": "In r²SCAN+rVV10 a minimum with an atom of the sheet out of its place lies 0.41 eV deeper.", "r²SCAN+rVV10": 4.84, "HSE06+rVV10": 4.52, "rev-vdW-DF2": 4.51, "RPBE": 3.93}, {"member": "Ti", "r²SCAN+rVV10": 5.9, "HSE06+rVV10": 5.6, "rev-vdW-DF2": 6.52, "RPBE": 5.71}, {"member": "V", "r²SCAN+rVV10": 5.01, "HSE06+rVV10": 4.34, "rev-vdW-DF2": 5.77, "RPBE": 4.89}, {"member": "Cr", "r²SCAN+rVV10": 3.37, "HSE06+rVV10": 3.2, "rev-vdW-DF2": 3.61, "RPBE": 2.93}, {"member": "Fe", "r²SCAN+rVV10": 4.73, "HSE06+rVV10": 3.98, "rev-vdW-DF2": 4.93, "RPBE": 4.17}, {"member": "Ni", "r²SCAN+rVV10": 4.58, "HSE06+rVV10": 3.7, "rev-vdW-DF2": 4.91, "RPBE": 4.09}, {"member": "Cu", "r²SCAN+rVV10": 3.98, "HSE06+rVV10": 3.53, "rev-vdW-DF2": 3.77, "RPBE": 3.14}, {"member": "Zn", "r²SCAN+rVV10": 2.21, "HSE06+rVV10": 2.19, "rev-vdW-DF2": 1.99, "RPBE": 1.47}, {"member": "Ga", "r²SCAN+rVV10": 3.62, "HSE06+rVV10": 3.79, "rev-vdW-DF2": 3.43, "RPBE": 2.63}, {"member": "Sr", "note": "In r²SCAN+rVV10 a minimum with an atom of the sheet out of its place lies 0.59 eV deeper.", "r²SCAN+rVV10": 5.0, "HSE06+rVV10": 4.75, "rev-vdW-DF2": 4.59, "RPBE": 3.99}, {"member": "Y", "r²SCAN+rVV10": 6.67, "HSE06+rVV10": 6.79, "rev-vdW-DF2": 6.51, "RPBE": 5.69}, {"member": "Zr", "r²SCAN+rVV10": 7.39, "HSE06+rVV10": 7.7, "rev-vdW-DF2": 7.83, "RPBE": 6.84}, {"member": "Nb", "r²SCAN+rVV10": 7.04, "HSE06+rVV10": 7.1, "rev-vdW-DF2": 7.68, "RPBE": 6.53}, {"member": "Mo", "r²SCAN+rVV10": 5.38, "HSE06+rVV10": 5.24, "rev-vdW-DF2": 6.38, "RPBE": 5.1}, {"member": "Ru", "r²SCAN+rVV10": 6.04, "HSE06+rVV10": 5.38, "rev-vdW-DF2": 6.73, "RPBE": 5.42}, {"member": "Rh", "r²SCAN+rVV10": 5.58, "HSE06+rVV10": 5.01, "rev-vdW-DF2": 6.1, "RPBE": 4.92}, {"member": "Pd", "r²SCAN+rVV10": 4.74, "HSE06+rVV10": 4.03, "rev-vdW-DF2": 4.64, "RPBE": 3.65}, {"member": "Ag", "r²SCAN+rVV10": 3.34, "HSE06+rVV10": 3.16, "rev-vdW-DF2": 3.18, "RPBE": 2.41}, {"member": "In", "r²SCAN+rVV10": 3.44, "HSE06+rVV10": 3.47, "rev-vdW-DF2": 3.4, "RPBE": 2.71}, {"member": "Sn", "r²SCAN+rVV10": 4.59, "HSE06+rVV10": 4.64, "rev-vdW-DF2": 4.75, "RPBE": 3.96}, {"member": "Sb", "r²SCAN+rVV10": 4.36, "HSE06+rVV10": 4.56, "rev-vdW-DF2": 4.62, "RPBE": 3.66}, {"member": "Cs", "r²SCAN+rVV10": 3.66, "HSE06+rVV10": 3.54, "rev-vdW-DF2": 3.49, "RPBE": 3.02}, {"member": "Hf", "r²SCAN+rVV10": 7.72, "HSE06+rVV10": 7.79, "rev-vdW-DF2": 7.66, "RPBE": 6.75}, {"member": "Ta", "note": "In its deepest minimum the guest has taken the site of one Mo, which it has pushed 2.1 Å away. That minimum still counts, as that atom keeps at least half of its bonds.", "r²SCAN+rVV10": 8.22, "HSE06+rVV10": 8.25, "rev-vdW-DF2": 8.27, "RPBE": 7.29}, {"member": "W", "note": "In r²SCAN+rVV10 a minimum with an atom of the sheet out of its place lies 0.23 eV deeper. The finer k-mesh moved r²SCAN+rVV10's barrier from 2.06 to 2.32 eV, so it probably depends on the cell's size too.", "r²SCAN+rVV10": 7.13, "HSE06+rVV10": 7.11, "rev-vdW-DF2": 7.9, "RPBE": 6.57}, {"member": "Re", "note": "In r²SCAN+rVV10 a minimum with an atom of the sheet out of its place lies 0.37 eV deeper.", "r²SCAN+rVV10": 6.59, "HSE06+rVV10": 6.21, "rev-vdW-DF2": 7.02, "RPBE": 5.77}, {"member": "Ir", "r²SCAN+rVV10": 7.0, "HSE06+rVV10": 6.73, "rev-vdW-DF2": 7.34, "RPBE": 5.89}, {"member": "Pt", "r²SCAN+rVV10": 6.4, "HSE06+rVV10": 6.04, "rev-vdW-DF2": 6.38, "RPBE": 5.26}, {"member": "Au", "r²SCAN+rVV10": 4.2, "HSE06+rVV10": 3.97, "rev-vdW-DF2": 4.03, "RPBE": 3.06}, {"member": "Pb", "r²SCAN+rVV10": 4.46, "HSE06+rVV10": 4.55, "rev-vdW-DF2": 4.65, "RPBE": 3.85}, {"member": "Bi", "r²SCAN+rVV10": 4.02, "HSE06+rVV10": 4.31, "rev-vdW-DF2": 4.39, "RPBE": 3.4}], "agreement": {"margin": 0.1, "all methods": {"on_each_member's_sign": {"agree": 35, "disagree": 0}, "on_each_pair's_order": {"agree": 504, "disagree": 52, "too_close_to_tell": 39}}, "HSE06+rVV10 against r²SCAN+rVV10": {"on_each_member's_sign": {"agree": 35, "disagree": 0}, "on_each_pair's_order": {"agree": 537, "disagree": 24, "too_close_to_tell": 34}, "mean_difference": -0.177, "mean_absolute_difference_as_percent_of_the_mean_size": 5.4, "mean_absolute_difference_in_changes_between_members_as_percent_of_their_mean_size": 20.1}, "rev-vdW-DF2 against r²SCAN+rVV10": {"on_each_member's_sign": {"agree": 35, "disagree": 0}, "on_each_pair's_order": {"agree": 542, "disagree": 20, "too_close_to_tell": 33}, "mean_difference": 0.153, "mean_absolute_difference_as_percent_of_the_mean_size": 6.1, "mean_absolute_difference_in_changes_between_members_as_percent_of_their_mean_size": 23.4}, "RPBE against r²SCAN+rVV10": {"on_each_member's_sign": {"agree": 35, "disagree": 0}, "on_each_pair's_order": {"agree": 541, "disagree": 17, "too_close_to_tell": 37}, "mean_difference": -0.699, "mean_absolute_difference_as_percent_of_the_mean_size": 14.0, "mean_absolute_difference_in_changes_between_members_as_percent_of_their_mean_size": 17.9}}}]}